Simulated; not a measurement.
{"pair": "V–Zr", "atomic_numbers": [23, 40], "series": ["Short-range repulsion between V and another atom", "Short-range repulsion between Zr and another atom"], "about": "The energy of two neutral atoms as they're pushed together, over that of the separate atoms in the same method. It sets how an ion scatters and slows in plasma etching, sputtering and implantation. Each value is that of the lowest electronic state found with the nuclei at rest. A real collision can be too fast to stay in that state, and can eject electrons, and in a solid the neighbours change the last few eV.", "method": "All-electron calculations in PySCF, spin-unrestricted, with scalar relativity (spin-free X2C), Gaussian nuclei, density fitting and no spin–orbit coupling. The basis is Dyall's uncontracted all-electron triple-zeta one, to which we added even-tempered diffuse functions, and d and f functions in its gaps. It has no counterpoise correction. Of the functionals, r²SCAN is the main one, and only ωB97M-V has a term for dispersion.", "search": "At each distance r²SCAN searched the spins and the numbers of filled σ, π, δ and φ orbitals, in the like double-zeta basis, with real orbitals and the symmetry C2v. It moved one electron at a time, tried the neighbouring distances' configurations and orbitals, and tried opposite spins on the two atoms. The other methods ranked up to twelve of its configurations within 2 eV of its lowest, in that basis. Its own lowest few and each of theirs were then run in the triple-zeta basis, where each method gives its lowest. They all start from r²SCAN's orbitals, so they can miss a state that it puts higher or lacks, as where Hartree–Fock would part the two spins further, or slide into another of the same symmetry. No solution's stability was tested, so one may be a saddle point, and too high. For each free atom, up to eight within 2 eV were run in every method. A d-block atom was also run from every high-spin filling of its s and d orbitals, and of their hybrids. Under about 100 eV, Hartree–Fock then made a like search of its own for the pair, and gives the lower of its two results. MP2 and CCSD(T) weren't run on that search's states.", "correlated_methods": "CCSD(T) is unrestricted MP2 in the triple-zeta basis, plus the difference between CCSD(T) and MP2 in the double-zeta one, without its highest empty orbitals. For the pair it's the lowest over the configurations that are lowest in r²SCAN, ωB97M-V or MP2. A run with an amplitude over 0.6 has broken down, and isn't counted, for the pair or for an atom. CCSD(T) also needs the same Hartree–Fock determinant in both bases. So under 100 eV it isn't given where a jump in the difference between their MP2 correlation energies suggests otherwise, as at about 0.2% of points. MP2 and CCSD(T) correlate the outer 35 of the 63 electrons, and are given only at distances where a gap still lies between those and the rest. In MP2 tests of four heavy pairs that freeze shallow shells, that raised the repulsion by up to 4% at 20 to 110 eV, and by up to 16% at a few eV.", "formulas": "ZBL, Kr–C and Molière aren't calculations of this pair. They're the general screened Coulomb formulas that simulators of sputtering and implantation use, with the last two on Firsov's screening length, as in SDTrimSP's manual (Mutzke et al., report IPP 2019-02).", "numerical_checks": "A sample of 89 pairs was searched again, about twice as widely. Atoms with open d shells are the hardest to search, and there is one such atom in 39 of those pairs, and two in 14. Of the sample's 1845 distances, the second search was over 0.05 eV lower at 5 (at worst by 0.08 eV, for Mg–La at 2.2 Å, or 4% of its energy of 2.11 eV), and the first at 4 (at worst by 0.12 eV, for Br–Zr at 2 Å, or 7.1% of its energy of -1.67 eV). At 24 test geometries of 12 pairs, a much finer grid, exact integrals on the same density, and dropping fewer nearly dependent functions each moved r²SCAN's repulsion by at most 0.004 eV, and at most 0.7%.", "lab_check": "This sort of pair hasn't been checked against measurements, which we have only for pairs of noble gases. Pairs of noble gases missed our check against 26 curves of 14 pairs, which were fitted to the scattering of fast beams between 1954 and 1974, and mostly come from one review (Leonas, Sov. Phys. Usp. 15, 266 (1973)). At the middles of those curves, from 0.4 to 78 eV, r²SCAN's closest approach is off by a mean 5.4% (the mark was 5%, the signed mean is +3.7% and the worst 13%), CCSD(T)'s by 5.4% and the ZBL formula's by 9.7%. In its changes between pairs, of a mean 0.61 Å, r²SCAN is off by 21% (the mark was a third), with the right sign in 219 of the 222 over 0.1 Å.", "doubts": ["CCSD(T) puts the free V atom's configuration that is lowest in r²SCAN 0.3 eV over another. So the two methods' curves end in unlike atoms, and r²SCAN's last few eV are less sure, as are the formulas' errors against them.", "CCSD(T) puts the free Zr atom's configuration that is lowest in r²SCAN 0.7 eV over another. So the two methods' curves end in unlike atoms, and r²SCAN's last few eV are less sure, as are the formulas' errors against them.", "Some of these results are doubtful; see the notes after them."], "free_atoms_in_r²SCAN": {"V": {"spin": 5, "highest_filled_level_eV": -2.8, "spin_in_other_methods": {"ωB97M-V": 3, "Hartree–Fock": 3, "CCSD(T)": 3}}, "Zr": {"spin": 4, "highest_filled_level_eV": -3.19, "spin_in_other_methods": {"LDA": 2, "ωB97M-V": 2, "Hartree–Fock": 2, "MP2": 2, "CCSD(T)": 2}}}, "energies_eV": [{"distance_Å": 0.25, "r²SCAN": 9561.3, "LDA": 9538.5, "PBE0": 9555.8, "ωB97M-V": 9560.8, "Hartree–Fock": 9571.1, "ZBL": 9678.1, "Kr–C": 9560.1, "Molière": 9553.6}, {"distance_Å": 0.3, "r²SCAN": 6345.1, "LDA": 6325.6, "PBE0": 6340.8, "ωB97M-V": 6345.5, "Hartree–Fock": 6355.7, "ZBL": 6280.3, "Kr–C": 6249.9, "Molière": 6463.4}, {"distance_Å": 0.35, "r²SCAN": 4278.7, "LDA": 4263.7, "PBE0": 4275.4, "ωB97M-V": 4279.0, "Hartree–Fock": 4286.2, "MP2": 4281.3, "CCSD(T)": 4282.9, "ZBL": 4253.6, "Kr–C": 4254.6, "Molière": 4576.4}, {"distance_Å": 0.4, "r²SCAN": 2949.5, "LDA": 2937.5, "PBE0": 2947.3, "ωB97M-V": 2950.0, "Hartree–Fock": 2955.8, "MP2": 2950.6, "CCSD(T)": 2952.3, "ZBL": 2978.8, "Kr–C": 2987.0, "Molière": 3346.1}, {"distance_Å": 0.45, "r²SCAN": 2113.9, "LDA": 2103.0, "PBE0": 2112.3, "ωB97M-V": 2114.0, "Hartree–Fock": 2121.2, "MP2": 2113.1, "CCSD(T)": 2115.3, "ZBL": 2142.9, "Kr–C": 2149.7, "Molière": 2503.9}, {"distance_Å": 0.5, "r²SCAN": 1554.1, "LDA": 1544.2, "PBE0": 1552.9, "ωB97M-V": 1554.4, "Hartree–Fock": 1562.6, "MP2": 1552.5, "CCSD(T)": 1555.5, "ZBL": 1575.9, "Kr–C": 1579.1, "Molière": 1906.1}, {"distance_Å": 0.6, "r²SCAN": 882.6, "LDA": 874.7, "PBE0": 881.6, "ωB97M-V": 882.8, "Hartree–Fock": 889.8, "MP2": 881.2, "CCSD(T)": 883.8, "ZBL": 897.6, "Kr–C": 895.4, "Molière": 1145.4}, {"distance_Å": 0.7, "r²SCAN": 520.9, "LDA": 514.7, "PBE0": 520.3, "ωB97M-V": 521.1, "Hartree–Fock": 527.6, "MP2": 519.5, "CCSD(T)": 521.9, "ZBL": 538.6, "Kr–C": 534.7, "Molière": 711.4}, {"distance_Å": 0.8, "r²SCAN": 302.9, "LDA": 297.4, "PBE0": 302.5, "ωB97M-V": 303.4, "Hartree–Fock": 310.9, "MP2": 301.3, "CCSD(T)": 304.0, "ZBL": 336.0, "Kr–C": 331.9, "Molière": 451.9}, {"distance_Å": 0.9, "r²SCAN": 178.1, "LDA": 173.4, "PBE0": 177.9, "ωB97M-V": 178.6, "Hartree–Fock": 186.2, "MP2": 175.6, "CCSD(T)": 178.9, "ZBL": 215.9, "Kr–C": 212.2, "Molière": 291.8}, {"distance_Å": 1.0, "r²SCAN": 108.0, "LDA": 103.7, "PBE0": 107.8, "ωB97M-V": 108.4, "Hartree–Fock": 116.2, "MP2": 105.0, "CCSD(T)": 108.6, "ZBL": 142.3, "Kr–C": 138.8, "Molière": 190.9}, {"distance_Å": 1.1, "r²SCAN": 64.78, "LDA": 60.86, "PBE0": 64.6, "ωB97M-V": 65.09, "Hartree–Fock": 73.03, "MP2": 61.59, "CCSD(T)": 65.37, "ZBL": 95.68, "Kr–C": 92.34, "Molière": 126.1}, {"distance_Å": 1.2, "r²SCAN": 38.39, "LDA": 34.68, "PBE0": 38.28, "ωB97M-V": 38.77, "Hartree–Fock": 46.87, "MP2": 34.77, "CCSD(T)": 38.9, "ZBL": 65.56, "Kr–C": 62.26, "Molière": 84.03}, {"distance_Å": 1.3, "r²SCAN": 21.92, "LDA": 18.36, "PBE0": 21.89, "ωB97M-V": 22.37, "Hartree–Fock": 30.28, "MP2": 17.8, "CCSD(T)": 22.32, "ZBL": 45.67, "Kr–C": 42.43, "Molière": 56.38}, {"distance_Å": 1.4, "r²SCAN": 11.67, "LDA": 8.237, "PBE0": 11.73, "ωB97M-V": 12.2, "Hartree–Fock": 19.66, "MP2": 7.112, "CCSD(T)": 11.96, "ZBL": 32.3, "Kr–C": 29.15, "Molière": 38.05}, {"distance_Å": 1.5, "r²SCAN": 5.48, "LDA": 2.175, "PBE0": 5.54, "ωB97M-V": 6.105, "Hartree–Fock": 13.15, "MP2": 2.117, "CCSD(T)": 5.843, "ZBL": 23.17, "Kr–C": 20.17, "Molière": 25.81}, {"distance_Å": 1.6, "r²SCAN": 1.57, "LDA": -1.508, "PBE0": 1.72, "ωB97M-V": 2.321, "Hartree–Fock": 9.082, "MP2": -3.523, "CCSD(T)": 1.851, "ZBL": 16.83, "Kr–C": 14.03, "Molière": 17.59}, {"distance_Å": 1.8, "r²SCAN": -1.591, "LDA": -4.512, "PBE0": -1.309, "ωB97M-V": -0.7, "Hartree–Fock": 4.653, "MP2": -1.276, "CCSD(T)": -1.378, "ZBL": 9.197, "Kr–C": 6.887, "Molière": 8.261}, {"distance_Å": 2.0, "r²SCAN": -2.143, "LDA": -4.753, "PBE0": -1.78, "ωB97M-V": -1.168, "Hartree–Fock": 2.682, "MP2": -1.333, "ZBL": 5.226, "Kr–C": 3.427, "Molière": 3.928}], "closest_approach": {"about": "The turning point of a head-on collision with that energy in the centre-of-mass frame, by interpolating each method's energies.", "values": [{"energy_eV": 1, "distance_Å": {"r²SCAN": 1.622, "LDA": 1.526, "PBE0": 1.629, "ωB97M-V": 1.655, "MP2": 1.516, "CCSD(T)": 1.633, "ZBL": 2.651, "Kr–C": 2.36, "Molière": 2.375}, "formulas'_errors_in_%_of_r²SCAN's_distance": {"ZBL": 63.4, "Kr–C": 45.5, "Molière": 46.4}, "of_the_methods_but_Hartree–Fock": {"spread_in_%_of_r²SCAN's_distance": 8.6, "against_ZBL": "all stop the atoms closer together"}}, {"energy_eV": 3, "distance_Å": {"r²SCAN": 1.556, "LDA": 1.483, "PBE0": 1.559, "ωB97M-V": 1.577, "Hartree–Fock": 1.956, "MP2": 1.483, "CCSD(T)": 1.565, "ZBL": 2.208, "Kr–C": 2.038, "Molière": 2.073}, "formulas'_errors_in_%_of_r²SCAN's_distance": {"ZBL": 41.9, "Kr–C": 31.0, "Molière": 33.3}, "of_the_methods_but_Hartree–Fock": {"spread_in_%_of_r²SCAN's_distance": 6.0, "against_ZBL": "all stop the atoms closer together"}}, {"energy_eV": 10, "distance_Å": {"r²SCAN": 1.423, "LDA": 1.378, "PBE0": 1.423, "ωB97M-V": 1.431, "Hartree–Fock": 1.573, "MP2": 1.365, "CCSD(T)": 1.427, "ZBL": 1.771, "Kr–C": 1.695, "Molière": 1.749}, "formulas'_errors_in_%_of_r²SCAN's_distance": {"ZBL": 24.5, "Kr–C": 19.1, "Molière": 23.0}, "of_the_methods_but_Hartree–Fock": {"spread_in_%_of_r²SCAN's_distance": 4.6, "against_ZBL": "all stop the atoms closer together"}}, {"energy_eV": 30, "distance_Å": {"r²SCAN": 1.245, "LDA": 1.224, "PBE0": 1.245, "ωB97M-V": 1.248, "Hartree–Fock": 1.302, "MP2": 1.224, "CCSD(T)": 1.248, "ZBL": 1.422, "Kr–C": 1.392, "Molière": 1.461}, "formulas'_errors_in_%_of_r²SCAN's_distance": {"ZBL": 14.2, "Kr–C": 11.8, "Molière": 17.4}, "of_the_methods_but_Hartree–Fock": {"spread_in_%_of_r²SCAN's_distance": 1.9, "against_ZBL": "all stop the atoms closer together"}}, {"energy_eV": 100, "distance_Å": {"r²SCAN": 1.015, "LDA": 1.007, "PBE0": 1.015, "ωB97M-V": 1.016, "Hartree–Fock": 1.032, "MP2": 1.009, "CCSD(T)": 1.016, "ZBL": 1.089, "Kr–C": 1.08, "Molière": 1.157}, "formulas'_errors_in_%_of_r²SCAN's_distance": {"ZBL": 7.2, "Kr–C": 6.4, "Molière": 14.0}, "of_the_methods_but_Hartree–Fock": {"spread_in_%_of_r²SCAN's_distance": 0.9, "against_ZBL": "all stop the atoms closer together"}}, {"energy_eV": 300, "distance_Å": {"r²SCAN": 0.802, "LDA": 0.798, "PBE0": 0.802, "ωB97M-V": 0.802, "Hartree–Fock": 0.807, "MP2": 0.801, "CCSD(T)": 0.802, "ZBL": 0.825, "Kr–C": 0.822, "Molière": 0.894}, "formulas'_errors_in_%_of_r²SCAN's_distance": {"ZBL": 2.9, "Kr–C": 2.5, "Molière": 11.5}, "of_the_methods_but_Hartree–Fock": {"spread_in_%_of_r²SCAN's_distance": 0.5, "against_ZBL": "all stop the atoms closer together"}}, {"energy_eV": 1000, "distance_Å": {"r²SCAN": 0.577, "LDA": 0.576, "PBE0": 0.577, "ωB97M-V": 0.577, "Hartree–Fock": 0.578, "MP2": 0.577, "CCSD(T)": 0.577, "ZBL": 0.58, "Kr–C": 0.58, "Molière": 0.628}, "formulas'_errors_in_%_of_r²SCAN's_distance": {"ZBL": 0.5, "Kr–C": 0.4, "Molière": 8.8}, "of_the_methods_but_Hartree–Fock": {"spread_in_%_of_r²SCAN's_distance": 0.3, "against_ZBL": "all stop the atoms closer together"}}, {"energy_eV": 3000, "distance_Å": {"r²SCAN": 0.3976, "LDA": 0.397, "PBE0": 0.3975, "ωB97M-V": 0.3976, "Hartree–Fock": 0.3979, "MP2": 0.3976, "CCSD(T)": 0.3977, "ZBL": 0.399, "Kr–C": 0.3994, "Molière": 0.4184}, "formulas'_errors_in_%_of_r²SCAN's_distance": {"ZBL": 0.3, "Kr–C": 0.4, "Molière": 5.2}, "of_the_methods_but_Hartree–Fock": {"spread_in_%_of_r²SCAN's_distance": 0.2, "against_ZBL": "all stop the atoms closer together"}}]}, "momentum_transfer_cross_section": {"about": "The classical scattering integral of 1 − cos θ over the impact area, at that energy in the centre-of-mass frame, by our own quadrature. A calculated curve counts only where it's positive, so the pair's attraction is left out. The nuclear stopping is the energy that the moving atom loses to one at rest, integrated over the impact area, and so is that area times half its loss in a head-on collision. It's for the elements' mean masses, and leaves out electronic stopping.", "values": [{"energy_eV": 100, "area_Å²": {"r²SCAN": 3.72, "LDA": 3.65, "PBE0": 3.72, "ωB97M-V": 3.72, "MP2": 3.67, "CCSD(T)": 3.73, "ZBL": 4.38, "Kr–C": 4.3, "Molière": 4.86}, "formulas'_errors_in_%_of_r²SCAN's_area": {"ZBL": 17.8, "Kr–C": 15.5, "Molière": 30.6}, "nuclear_stopping": {"V on Zr": {"energy_in_the_laboratory_eV": 156, "eV_Å²": {"r²SCAN": 267.0, "ZBL": 314.0}}, "Zr on V": {"energy_in_the_laboratory_eV": 279, "eV_Å²": {"r²SCAN": 477.0, "ZBL": 562.0}}}}, {"energy_eV": 300, "area_Å²": {"r²SCAN": 2.39, "LDA": 2.37, "PBE0": 2.39, "ωB97M-V": 2.39, "MP2": 2.38, "CCSD(T)": 2.39, "ZBL": 2.59, "Kr–C": 2.57, "Molière": 3.01}, "formulas'_errors_in_%_of_r²SCAN's_area": {"ZBL": 8.5, "Kr–C": 7.7, "Molière": 26.0}, "nuclear_stopping": {"V on Zr": {"energy_in_the_laboratory_eV": 468, "eV_Å²": {"r²SCAN": 513.0, "ZBL": 557.0}}, "Zr on V": {"energy_in_the_laboratory_eV": 837, "eV_Å²": {"r²SCAN": 919.0, "ZBL": 997.0}}}}, {"energy_eV": 1000, "area_Å²": {"r²SCAN": 1.32, "LDA": 1.31, "PBE0": 1.32, "ωB97M-V": 1.32, "MP2": 1.32, "CCSD(T)": 1.32, "ZBL": 1.33, "Kr–C": 1.33, "Molière": 1.58}, "formulas'_errors_in_%_of_r²SCAN's_area": {"ZBL": 1.2, "Kr–C": 1.0, "Molière": 19.8}, "nuclear_stopping": {"V on Zr": {"energy_in_the_laboratory_eV": 1558, "eV_Å²": {"r²SCAN": 945.0, "ZBL": 957.0}}, "Zr on V": {"energy_in_the_laboratory_eV": 2791, "eV_Å²": {"r²SCAN": 1690.0, "ZBL": 1710.0}}}}, {"energy_eV": 3000, "area_Å²": {"r²SCAN": 0.66, "LDA": 0.657, "PBE0": 0.659, "ωB97M-V": 0.66, "MP2": 0.66, "CCSD(T)": 0.66, "ZBL": 0.662, "Kr–C": 0.663, "Molière": 0.757}, "formulas'_errors_in_%_of_r²SCAN's_area": {"ZBL": 0.4, "Kr–C": 0.6, "Molière": 14.8}, "nuclear_stopping": {"V on Zr": {"energy_in_the_laboratory_eV": 4675, "eV_Å²": {"r²SCAN": 1420.0, "ZBL": 1420.0}}, "Zr on V": {"energy_in_the_laboratory_eV": 8372, "eV_Å²": {"r²SCAN": 2540.0, "ZBL": 2550.0}}}}]}, "electronic_states": {"about": "In r²SCAN. The screening is the energy as a share of the bare nuclei's repulsion. The spin is the excess of electrons with one spin over those with the other, or 2S. Where S² is well over S(S + 1), the determinant mixes several spin states, and its spin needn't be the true ground state's. Other methods' spins are given where their lowest configuration's differs. A dipole is positive if the second atom's end is. The next configuration's energy is over the lowest's, and is given only where one that was run lies within 1 eV. It has to differ in its numbers of σ, π, δ or φ electrons, or of doubly filled orbitals.", "values": [{"distance_Å": 0.25, "screening": 0.18, "electrons": "26 σ, 25 π, 12 δ", "spin": 1, "S²": 0.76, "highest_filled_level_eV": -4.6, "dipole_D": 2.46, "spin_in_other_methods": {"Hartree–Fock": 3}, "next_configuration_eV": 0.06, "starts_tried": 11}, {"distance_Å": 0.3, "screening": 0.144, "electrons": "25 σ, 26 π, 12 δ", "spin": 3, "S²": 3.76, "highest_filled_level_eV": -5.36, "dipole_D": 2.39, "next_configuration_eV": 0.73, "starts_tried": 13}, {"distance_Å": 0.35, "screening": 0.113, "electrons": "27 σ, 26 π, 10 δ", "spin": 5, "S²": 8.75, "highest_filled_level_eV": -5.32, "dipole_D": 1.75, "starts_tried": 22}, {"distance_Å": 0.4, "screening": 0.0891, "electrons": "27 σ, 26 π, 10 δ", "spin": 5, "S²": 8.75, "highest_filled_level_eV": -5.17, "dipole_D": 0.84, "starts_tried": 20}, {"distance_Å": 0.45, "screening": 0.0718, "electrons": "26 σ, 28 π, 9 δ", "spin": 1, "S²": 0.76, "highest_filled_level_eV": -4.28, "dipole_D": 1.39, "spin_in_other_methods": {"Hartree–Fock": 3}, "next_configuration_eV": 0.02, "starts_tried": 19}, {"distance_Å": 0.5, "screening": 0.0587, "electrons": "27 σ, 28 π, 8 δ", "spin": 1, "S²": 0.76, "highest_filled_level_eV": -4.0, "dipole_D": -1.92, "starts_tried": 8}, {"distance_Å": 0.6, "screening": 0.04, "electrons": "27 σ, 28 π, 8 δ", "spin": 1, "S²": 0.75, "highest_filled_level_eV": -3.1, "dipole_D": -3.12, "starts_tried": 7}, {"distance_Å": 0.7, "screening": 0.0275, "electrons": "27 σ, 28 π, 8 δ", "spin": 1, "S²": 0.75, "highest_filled_level_eV": -2.96, "dipole_D": -3.1, "starts_tried": 6}, {"distance_Å": 0.8, "screening": 0.0183, "electrons": "27 σ, 28 π, 8 δ", "spin": 1, "S²": 0.76, "highest_filled_level_eV": -3.0, "dipole_D": -0.74, "starts_tried": 8}, {"distance_Å": 0.9, "screening": 0.0121, "electrons": "27 σ, 28 π, 8 δ", "spin": 1, "S²": 0.76, "highest_filled_level_eV": -4.68, "dipole_D": 0.55, "starts_tried": 7}, {"distance_Å": 1.0, "screening": 0.00815, "electrons": "28 σ, 27 π, 8 δ", "spin": 1, "S²": 0.75, "highest_filled_level_eV": -4.74, "dipole_D": 0.42, "next_configuration_eV": 0.15, "starts_tried": 13}, {"distance_Å": 1.1, "screening": 0.00538, "electrons": "28 σ, 28 π, 7 δ", "spin": 1, "S²": 0.75, "highest_filled_level_eV": -4.33, "dipole_D": 0.33, "next_configuration_eV": 0.69, "starts_tried": 13}, {"distance_Å": 1.2, "screening": 0.00348, "electrons": "28 σ, 28 π, 7 δ", "spin": 1, "S²": 0.75, "highest_filled_level_eV": -3.36, "dipole_D": 0.14, "starts_tried": 30}, {"distance_Å": 1.3, "screening": 0.00215, "electrons": "28 σ, 28 π, 7 δ", "spin": 1, "S²": 0.75, "highest_filled_level_eV": -2.72, "dipole_D": 0.02, "spin_in_other_methods": {"Hartree–Fock": 3}, "starts_tried": 31}, {"distance_Å": 1.4, "screening": 0.00123, "electrons": "28 σ, 28 π, 7 δ", "spin": 1, "S²": 0.75, "highest_filled_level_eV": -2.3, "dipole_D": 0.03, "spin_in_other_methods": {"Hartree–Fock": 3}, "next_configuration_eV": 0.53, "starts_tried": 34}, {"distance_Å": 1.5, "screening": 0.00062, "electrons": "29 σ, 28 π, 6 δ", "spin": 1, "S²": 1.49, "highest_filled_level_eV": -2.76, "dipole_D": 0.65, "spin_in_other_methods": {"PBE0": 3, "Hartree–Fock": 3, "MP2": 3, "CCSD(T)": 3}, "next_configuration_eV": 0.01, "starts_tried": 34}, {"distance_Å": 1.6, "screening": 0.00019, "electrons": "29 σ, 28 π, 6 δ", "spin": 1, "S²": 1.76, "highest_filled_level_eV": -3.18, "dipole_D": 0.58, "spin_in_other_methods": {"LDA": 3, "PBE0": 3, "ωB97M-V": 3, "CCSD(T)": 3}, "next_configuration_eV": 0.43, "starts_tried": 36}, {"distance_Å": 1.8, "screening": -0.000216, "electrons": "29 σ, 28 π, 6 δ", "spin": 3, "S²": 3.78, "highest_filled_level_eV": -3.54, "dipole_D": 0.81, "spin_in_other_methods": {"Hartree–Fock": 1}, "next_configuration_eV": 0.51, "starts_tried": 38}, {"distance_Å": 2.0, "screening": -0.000324, "electrons": "29 σ, 28 π, 6 δ", "spin": 3, "S²": 4.05, "highest_filled_level_eV": -3.52, "dipole_D": 0.36, "spin_in_other_methods": {"Hartree–Fock": 1, "MP2": 1}, "next_configuration_eV": 0.25, "starts_tried": 40}]}, "convergence_with_the_basis": [{"distance_Å": 0.4, "r²SCAN_eV": {"double_zeta": 2975.1, "triple_zeta": 2949.5, "quadruple_zeta": 2946.7}, "triple_over_quadruple_in_%": 0.1}, {"distance_Å": 0.8, "r²SCAN_eV": {"double_zeta": 306.5, "triple_zeta": 302.9, "quadruple_zeta": 302.1}, "triple_over_quadruple_in_%": 0.3}, {"distance_Å": 1.2, "r²SCAN_eV": {"double_zeta": 38.77, "triple_zeta": 38.39, "quadruple_zeta": 38.24}, "triple_over_quadruple_in_%": 0.4}, {"distance_Å": 1.5, "r²SCAN_eV": {"double_zeta": 5.485, "triple_zeta": 5.48, "quadruple_zeta": 5.439}, "triple_over_quadruple_in_%": 0.8}], "against_VASP": {"about": "How close VASP's PAW files can come. These are other runs than those above: r²SCAN without spin and with Fermi smearing of 0.3 eV, for the pair and its atoms, so that both codes treat spin and occupations alike. The values are free energies. VASP had its PBE-made files, a cubic box of 11 Å and the stated cutoff. Its error is against PySCF with all electrons, and includes those of its frozen cores, its overlapping spheres, its cutoff and its box, and that of PySCF's basis. The box's reached 3.5% in tests with Cs, at 3 eV. VASP's error is given as a percentage only where the all-electron repulsion is over 3 eV. A null is a run that didn't converge or finish, as VASP's may not where its spheres overlap far.", "values": [{"distance_Å": 0.9, "all_electrons_eV": 175.3, "VASP_eV": {"V and Zr_sv at 400 eV": 105.9, "V_pv and Zr_sv at 400 eV": 141.7, "V_sv_GW and Zr_sv_GW at 900 eV": 190.6}, "error_in_%": {"V and Zr_sv at 400 eV": -39.6, "V_pv and Zr_sv at 400 eV": -19.2, "V_sv_GW and Zr_sv_GW at 900 eV": 8.7}}, {"distance_Å": 1.0, "all_electrons_eV": 104.6, "VASP_eV": {"V and Zr_sv at 400 eV": 67.8, "V_pv and Zr_sv at 400 eV": 90.34, "V_sv_GW and Zr_sv_GW at 900 eV": 111.9}, "error_in_%": {"V and Zr_sv at 400 eV": -35.2, "V_pv and Zr_sv at 400 eV": -13.6, "V_sv_GW and Zr_sv_GW at 900 eV": 7.1}}, {"distance_Å": 1.1, "all_electrons_eV": 61.58, "VASP_eV": {"V and Zr_sv at 400 eV": 44.55, "V_pv and Zr_sv at 400 eV": 58.83, "V_sv_GW and Zr_sv_GW at 900 eV": 64.6}, "error_in_%": {"V and Zr_sv at 400 eV": -27.6, "V_pv and Zr_sv at 400 eV": -4.5, "V_sv_GW and Zr_sv_GW at 900 eV": 4.9}}, {"distance_Å": 1.2, "all_electrons_eV": 35.22, "VASP_eV": {"V and Zr_sv at 400 eV": 28.66, "V_pv and Zr_sv at 400 eV": 36.59, "V_sv_GW and Zr_sv_GW at 900 eV": 36.27}, "error_in_%": {"V and Zr_sv at 400 eV": -18.6, "V_pv and Zr_sv at 400 eV": 3.9, "V_sv_GW and Zr_sv_GW at 900 eV": 3.0}}, {"distance_Å": 1.3, "all_electrons_eV": 18.74, "VASP_eV": {"V and Zr_sv at 400 eV": 17.09, "V_pv and Zr_sv at 400 eV": 20.87, "V_sv_GW and Zr_sv_GW at 900 eV": 19.01}, "error_in_%": {"V and Zr_sv at 400 eV": -8.8, "V_pv and Zr_sv at 400 eV": 11.4, "V_sv_GW and Zr_sv_GW at 900 eV": 1.5}}, {"distance_Å": 1.4, "all_electrons_eV": 8.411, "VASP_eV": {"V and Zr_sv at 400 eV": 8.823, "V_pv and Zr_sv at 400 eV": 10.38, "V_sv_GW and Zr_sv_GW at 900 eV": 8.401}, "error_in_%": {"V and Zr_sv at 400 eV": 4.9, "V_pv and Zr_sv at 400 eV": 23.4, "V_sv_GW and Zr_sv_GW at 900 eV": -0.1}}, {"distance_Å": 1.5, "all_electrons_eV": 2.087, "VASP_eV": {"V and Zr_sv at 400 eV": 3.186, "V_pv and Zr_sv at 400 eV": 3.67, "V_sv_GW and Zr_sv_GW at 900 eV": 2.008}}, {"distance_Å": 1.6, "all_electrons_eV": -1.606, "VASP_eV": {"V and Zr_sv at 400 eV": -0.471, "V_pv and Zr_sv at 400 eV": -0.46, "V_sv_GW and Zr_sv_GW at 900 eV": -1.677}}, {"distance_Å": 1.8, "all_electrons_eV": -4.596, "VASP_eV": {"V and Zr_sv at 400 eV": -3.994, "V_pv and Zr_sv at 400 eV": -4.166, "V_sv_GW and Zr_sv_GW at 900 eV": -4.634}}, {"distance_Å": 2.0, "all_electrons_eV": -5.064, "VASP_eV": {"V and Zr_sv at 400 eV": -4.899, "V_pv and Zr_sv at 400 eV": -4.938, "V_sv_GW and Zr_sv_GW at 900 eV": -5.085}}, {"distance_Å": 2.2, "all_electrons_eV": -4.69, "VASP_eV": {"V and Zr_sv at 400 eV": -4.685, "V_pv and Zr_sv at 400 eV": -4.641, "V_sv_GW and Zr_sv_GW at 900 eV": -4.7}}]}, "notes_on_the_results": {"doubts": ["CCSD(T) isn't given at 2 Å, where its two bases seem to have ended in unlike determinants.", "At 0.8, 1.5, 1.8 Å a coupled-cluster amplitude is over 0.25, so one determinant describes the pair poorly, and MP2 and CCSD(T) are less sure there.", "At 1.2, 1.3, 1.4, 1.5, 1.6 Å MP2 is over 1.5 eV and over 10% from CCSD(T), so its second order isn't enough there."]}, "run_times": ["a free atom's levels in PySCF, in r²SCAN and then Hartree–Fock, to choose its frozen core, 2 runs (1 atoms): 5 to 7 s each on 16 vCPUs (AMD EPYC).", "all-electron runs of a free atom in PySCF: a search of its configurations in r²SCAN, and then LDA, PBE0, ωB97M-V, Hartree–Fock, MP2 and CCSD(T), 2 runs (1 atoms): 179 to 186 s each on 16 vCPUs (AMD EPYC, Intel Xeon).", "all-electron runs of the pair at each distance in PySCF: a search of its configurations in r²SCAN, and then LDA, PBE0, ωB97M-V, Hartree–Fock, MP2 and CCSD(T) (2 atoms): 10,077 s on 32 vCPUs (AMD EPYC).", "a search of the pair's configurations, in all-electron Hartree–Fock in PySCF (2 atoms): 2,306 s on 16 vCPUs (AMD EPYC).", "all-electron runs of a free atom in PySCF, from each high-spin filling of its s and d orbitals: r²SCAN, LDA, PBE0, ωB97M-V, Hartree–Fock, MP2 and CCSD(T), 2 runs (1 atoms): 87 to 259 s each on 16 vCPUs (AMD EPYC, Intel Xeon).", "all-electron r²SCAN single points without spin in PySCF, of the pair and its atoms (2 atoms): 324 s on 16 vCPUs (Intel Xeon)."]}